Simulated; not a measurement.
{"formula": "Hf2ON2", "space_group": "P1", "property": "band gap", "method": {"name": "HSE06, without phonons or spin–orbit coupling, but for the values that name the coupling", "program": "dft", "known_error": "In our tests on 150 semiconductors to which it gave 1 to 4 eV, HSE06 missed the measured gap by 0.3 eV on average, and was up to about 1 eV too narrow in ionic ones."}, "notes": ["HSE06's band edges were sought on its k-mesh, at points where the ground state's bands lie at or near their edges, and where its own levels pointed to a narrower gap. So a place that symmetry doesn't fix is usually taken from those bands, and is only rough.", "The change that spin–orbit coupling makes to the gap is from HSE06 made self-consistent with it.", "Coordinates of k are in the reciprocal axes of the conventional cell."], "values": {"band_gap_eV": 3.07, "gap_type": "indirect", "valence_top_at": "near k = (0.24, −0.38, 0.39)", "conduction_bottom_at": "Γ", "least_direct_gap_eV": 3.17, "least_direct_gap_at": "Γ", "band_gap_with_spin_orbit_eV": 3.05, "least_direct_gap_with_spin_orbit_eV": 3.17}, "structure": {"cell": {"a": 8.683, "b": 8.697, "c": 8.703, "alpha": 109.4, "beta": 109.28, "gamma": 109.41}, "sites": [["Hf", "1a", 0, 0, 0], ["Hf", "1a", 0.001, 0.4972, 0.4972], ["Hf", "1a", 0.0451, 0.2463, 0.7127], ["Hf", "1a", 0.219, 0.4575, 0.1695], ["Hf", "1a", 0.238, 0.205, 0.4525], ["Hf", "1a", 0.2668, 0.7203, 0.9865], ["Hf", "1a", 0.2845, 0.9642, 0.7393], ["Hf", "1a", 0.4777, 0.1885, 0.2234], ["Hf", "1a", 0.5068, 0.9293, 0.4328], ["Hf", "1a", 0.509, 0.4319, 0.9317], ["Hf", "1a", 0.5496, 0.7605, 0.7259], ["Hf", "1a", 0.7259, 0.474, 0.6853], ["Hf", "1a", 0.7566, 0.2094, 0.9546], ["Hf", "1a", 0.7657, 0.7199, 0.4655], ["Hf", "1a", 0.7875, 0.9645, 0.2533], ["Hf", "1a", 0.9668, 0.6826, 0.2116], ["O", "1a", 0.21, 0.9414, 0.9457], ["O", "1a", 0.2912, 0.6982, 0.7296], ["O", "1a", 0.4826, 0.4892, 0.703], ["O", "1a", 0.483, 0.6702, 0.4344], ["O", "1a", 0.4968, 0.1844, 0.4833], ["O", "1a", 0.527, 0.2292, 0.0147], ["O", "1a", 0.9873, 0.4869, 0.7407], ["O", "1a", 0.9889, 0.4372, 0.2368], ["N", "1a", 0.0203, 0.254, 0.4568], ["N", "1a", 0.0301, 0.9428, 0.2272], ["N", "1a", 0.0319, 0.7571, 0.4988], ["N", "1a", 0.2226, 0.7223, 0.2064], ["N", "1a", 0.2487, 0.1712, 0.6942], ["N", "1a", 0.2745, 0.2641, 0.2416], ["N", "1a", 0.3016, 0.4911, 0.9748], ["N", "1a", 0.5135, 0.9864, 0.6929], ["N", "1a", 0.5243, 0.9579, 0.1942], ["N", "1a", 0.7063, 0.6783, 0.1936], ["N", "1a", 0.7246, 0.4375, 0.4203], ["N", "1a", 0.7411, 0.977, 0.9991], ["N", "1a", 0.7656, 0.4509, 0.9273], ["N", "1a", 0.7888, 0.9874, 0.5153], ["N", "1a", 0.8003, 0.7473, 0.74], ["N", "1a", 0.9831, 0.208, 0.9231]], "relaxed_in": "r²SCAN", "starting_structure": "a calculated one from the Materials Project"}, "ground_state": {"method": "r²SCAN", "program": "dft", "energy_above_hull_meV_per_atom": 2, "band_gap_eV": 2.34, "band_gap_with_spin_orbit_eV": 2.33, "magnetic_order": "none"}, "run_times": {"this_property": ["HSE06 single point with band energies (40 atoms, 3×3×3 k-mesh, bands at 8 k-points): 83 s on 32 vCPUs (AMD EPYC).", "HSE06 single point with band energies (40 atoms, 8 k-points, bands at 1 k-point): 56 s on 16 vCPUs (AMD EPYC).", "HSE06+SOC single point with band energies (40 atoms, 8 k-points, bands at 1 k-point): 6.1 min on 32 vCPUs (AMD EPYC).", "Together these used 4.2 vCPU-hours."]}}